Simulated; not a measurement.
{"formula": "RbB6", "space_group": "Pm-3m", "property": "orbital make-up of the electronic states", "method": {"name": "r²SCAN, with Löwdin's projections of the states", "program": "our DFT code", "known_error": "In our tests on 61 crystals, our DFT code and VASP agreed within 0.05 eV on a centre and 1 point on a share nine times in ten, but another choice of orbitals often changes a share by 10 to 60% of itself, and typically moves a centre by 0.1 eV, or by 0.3 for an early metal's d and 0.7 for a metal's p."}, "notes": ["Our DFT code projects the states on free atoms' orbitals, made orthogonal by Löwdin's method, and our own script averages over energy, so counts and shares are approximate.", "A shell's centre is the mean energy of the middle 80% of its filled states, over all its element's atoms, and its marks are the means around their 10% and 90% points. Its count includes its share of the bonds, so a formally empty shell has one too.", "Energies are from the Fermi level, and states are counted down to −17 eV. A shell may have gaps between its marks, so its centre is a mean and needn't be a level. Weight in a distant band can pull a mark far out, and the centre too.", "Densities of states are of both spins, and are converged to about 5%, except beside narrow peaks and in dips. Those at the Fermi level are averaged over about 0.1 eV, so beside a steep edge they take in its tail.", "The empty d shell of Rb isn't projected on, though those of Ca, Sr and Ba are. So the other atoms' figures take in part of that weight, and can read up to about a fifth higher than they would beside one of those three.", "The rest of the states lies in shells that aren't named, such as most elements' outer s, or in no orbital, as between the atoms. Most metals' empty p shells aren't projected on, so their neighbours' counts and shares take in part of that weight.", "These states are calculated without spin–orbit coupling, which would split Rb 4p."], "values": {"filled_shells": {"Rb 4p": {"electrons_per_atom": 5.9, "centre_eV": -9.37, "lower_mark_eV": -10.0, "upper_mark_eV": -6.4}, "B 2p": {"electrons_per_atom": 2.4, "centre_eV": -3.22, "lower_mark_eV": -9.9, "upper_mark_eV": -0.5}}, "states_at_the_fermi_level_per_eV_per_atom": 0.19, "mean_states_per_eV_per_atom_in_ranges_from_the_fermi_level": {"−1.5 to 0 eV": 0.53, "−0.3 to 0 eV": 0.34, "0 to 0.3 eV": 0.15, "0 to 1.5 eV": 0.095}, "shares_at_the_fermi_level_percent": {"B 2p": 97, "the rest": 3}, "states_at_the_fermi_level_per_eV_per_atom_of_its_element": {"B 2p": 0.21}}, "structure": {"cell": {"a": 4.262}, "sites": [["Rb", "1a", 0, 0, 0], ["B", "6f", 0.2002, 0.5, 0.5]], "relaxed_in": "r²SCAN", "starting_structure": "a calculated one, made by putting other elements into a structure from the Materials Project or the Crystallography Open Database and relaxing it with the learned potential PET-OMat"}, "ground_state": {"method": "r²SCAN", "program": "our DFT code", "energy_above_hull_meV_per_atom": 0, "magnetic_order": "none"}, "notes_on_the_results": {"notes": ["Within 1.5 eV of the Fermi level the density of states, per eV and atom and averaged over about 0.1 eV, is highest (0.82) at −0.65 eV. It stays above half of that from −1.83 to −0.23 eV, which reaches beyond those 1.5 eV. Within 1.5 eV of the Fermi level it is lowest (0.000) at the upper end of that range."]}, "run_times": {"this_property": ["Our DFT code, r²SCAN single point with density of states (7 atoms, 8×8×8 k-mesh, 16×16×16 k-mesh for the density of states): 10 s on 4 vCPUs (Intel Xeon)."]}}